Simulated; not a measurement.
{"formula": "SrCu2Te2", "space_group": "P-3m1", "property": "orbital make-up of the electronic states", "method": {"name": "r²SCAN+rVV10, with Löwdin's projections of the states", "program": "our DFT code", "known_error": "In our tests on 61 crystals, our DFT code and VASP agreed within 0.05 eV on a centre and 1 point on a share nine times in ten, but another choice of orbitals often changes a share by 10 to 60% of itself, and typically moves a centre by 0.1 eV, or by 0.3 for an early metal's d and 0.7 for a metal's p."}, "notes": ["Our DFT code projects the states on free atoms' orbitals, made orthogonal by Löwdin's method, and our own script averages over energy, so counts and shares are approximate.", "A shell's centre is the mean energy of the middle 80% of its filled states, over all its element's atoms, and its marks are the means around their 10% and 90% points. Its count includes its share of the bonds, so a formally empty shell has one too.", "Energies are from the valence-band top, and states are counted down to −12 eV, or −17 for Te 5s and Te 5p. A shell may have gaps between its marks, so its centre is a mean and needn't be a level. Weight in a distant band can pull a mark far out, and the centre too.", "The shares of the highest filled and the lowest empty state are means over any states that are degenerate with them. Those within 0.3 eV can differ, since a flatter band nearby can outweigh that state.", "The rest of the states lies in shells that aren't named, such as most elements' outer s, or in no orbital, as between the atoms. Most metals' empty p shells aren't projected on, so their neighbours' counts and shares take in part of that weight.", "The empty d shell of Sr is projected on for the shares, and not for the counts.", "The d shell of Sr is wide enough to take in part of the neighbours' states, so its weight in the filled states can be too high.", "These states are calculated without spin–orbit coupling, which would split Te 5p.", "The remaining notes are on the crystal's structure and ground state.", "r²SCAN+rVV10 puts Cu's and Ag's filled d levels too high, so such a compound's gap is typically 0.6 to 1.1 eV too narrow, and can close.", "With spin–orbit coupling a gap in r²SCAN+rVV10 is usually too narrow, so it needn't be nearer the real one than the gap without."], "caution": "The crystal's structure or ground state is in some doubt; see the notes after the results.", "structure": {"cell": {"a": 4.41, "c": 7.433}, "sites": [["Sr", "1a", 0, 0, 0], ["Cu", "2d", "1/3", "2/3", 0.3614], ["Te", "2d", "1/3", "2/3", 0.7246]], "relaxed_in": "r²SCAN+rVV10", "starting_structure": "a calculated one from the Alexandria database"}, "values": {"filled_shells": {"Cu 3d": {"electrons_per_atom": 9.9, "centre_eV": -2.51, "lower_mark_eV": -3.8, "upper_mark_eV": -1.4}, "Te 5s": {"electrons_per_atom": 1.8, "centre_eV": -11.93, "lower_mark_eV": -12.4, "upper_mark_eV": -9.6}, "Te 5p": {"electrons_per_atom": 5.1, "centre_eV": -3.55, "lower_mark_eV": -5.4, "upper_mark_eV": -1.0}}, "shares_within_0.3_eV_of_the_valence_band_top_percent": {"Te 5p": 58, "Cu 3d": 35, "Sr 4d": 3, "the rest": 2}, "shares_within_0.3_eV_of_the_conduction_band_bottom_percent": {"Sr 4d": 53, "Te 5p": 10, "Cu 3d": 7, "Te 5s": 3, "the rest": 27}, "shares_of_the_highest_filled_state_percent": {"Te 5p": 64, "Cu 3d": 34, "the rest": 2}, "shares_of_the_lowest_empty_state_percent": {"Sr 4d": 46, "Te 5p": 11, "Cu 3d": 10, "Te 5s": 3, "the rest": 30}}, "ground_state": {"method": "r²SCAN+rVV10", "program": "our DFT code", "energy_above_hull_meV_per_atom": 98, "magnetic_order": "none"}, "notes_on_the_results": {"notes": ["The remaining notes are on the crystal's structure and ground state.", "Another structure of this formula, one built by analogy in space group Pnma, lies 39 meV per atom below the crystal."]}, "run_times": {"this_property": ["Our DFT code, r²SCAN+rVV10 single point with density of states, 2 runs (5 atoms, 196 k-points, 1,800-point k-mesh for the density of states): 8 to 11 s each on 16 vCPUs (AMD EPYC).", "Of these, the runs added for the analysis of the shells (methods run: r²SCAN+rVV10) used 2.1 vCPU-minutes.", "Of these, the runs added for the analysis of the band edges (methods run: r²SCAN+rVV10) used 2.9 vCPU-minutes.", "A calculation may also rest on runs that weren't added for it."]}}